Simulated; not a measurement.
{"formula": "MgNb2S4", "space_group": "Pnnm", "property": "refractive index and optical absorption", "method": {"name": "r²SCAN by independent particles, moved to HSE06's gap, without excitons, local fields, phonons or spin–orbit coupling", "program": "dft", "known_error": "In our tests on 54 crystals with direct gaps over 1.2 eV, it missed the refractive index measured below the gap by 3% on average, while Abbe numbers were about a quarter too high, and absorption near the edge was often only half the measured."}, "notes": ["Coordinates of k are in the reciprocal axes of the conventional cell."], "values": {"refractive_index_at_long_wavelengths": 3.37, "electronic_permittivity": 11.5, "refractive_index_at_589_nm": 4.6, "refractive_index_at_589_nm_by_polarisation": {"along a": 5.28, "along b": 3.3, "along c": 5.22}, "birefringence_at_long_wavelengths": 0.817, "birefringence_at_589_nm": 1.985, "abbe_number": null, "onset_of_direct_absorption_at_1_per_μm_eV": 1.82, "onset_above_band_gap_eV": 0.89, "onset_of_direct_absorption_at_10_per_μm_eV": 1.96, "direct_absorption_at_589_nm_per_μm": 20, "efficiency_of_an_ideal_solar_cell_0.5_μm_thick_by_direct_absorption_percent": 11.1}, "structure": {"cell": {"a": 5.802, "b": 12.895, "c": 3.386}, "sites": [["Mg", "2a", 0, 0, 0], ["Nb", "4g", 0.0077, 0.2519, 0], ["S", "4g", 0.3273, 0.8714, 0], ["S", "4g", 0.3261, 0.6275, 0]], "relaxed_in": "r²SCAN", "starting_structure": "a guess, made by putting other elements into another crystal's structure, and relaxing or resizing it with learned potentials"}, "ground_state": {"method": "r²SCAN", "program": "dft", "energy_above_hull_meV_per_atom": 0, "magnetic_order": "none"}, "notes_on_the_results": {"notes": ["Every transition is moved up by 0.28 eV, which makes the least direct gap 1.41 eV, as in HSE06. The band gap in HSE06 is 0.93 eV, and without phonons nothing is absorbed between the two.", "The transition across r²SCAN's least direct gap, at a point near k = (0, 0, 0.33), is weak: its Kane energy 2|p|²/m is 0.01 eV, as a mean over polarisations (0.00 along a, 0.03 along b and 0.00 along c). That is summed over the 2 transitions within about 0.03 eV of the lowest. The first transition at that point whose mean Kane energy is 1 eV or more lies 0.55 eV higher.", "Direct absorption that is under 1 per μm, but can still matter in a thick piece, begins at the least direct gap of 1.41 eV.", "Some polarisation reaches 1 per μm at 1.80 eV, and at 2.05 eV all of them do, a spread of 0.25 eV. By axis, it is first reached at 1.85 eV along a, 2.05 eV along b and 1.80 eV along c.", "Up to 8 eV, the mean ε₂, smoothed, has peaks of 16 at 2.3 eV and 12 at 6.2 eV.", "Light of 589 nm lies above the direct gap, so the index there is the real part of a complex one, which we haven't tested and which can change fast with the wavelength. The mean index doesn't rise from 656 nm to 486, where it is 4.49 and 3.71, so it has no Abbe number.", "The mean indices, the absorption, its onsets and the efficiency are from n and k averaged over the three principal polarisations, whose permittivities are the eigenvalues of the complex tensor. The electronic permittivity is the mean of those eigenvalues in the static limit, and so needn't be the mean index squared. At 589 nm the three polarisations have indices of 3.30, 5.22 and 5.28, and coefficients 4πk/λ of 1.7, 32 and 27 per μm. Where the polarisations differ much, a real film or powder can be far from their mean, depending on its grains' size and orientation.", "Sunlight (AM1.5G) offers 51.7 mA/cm² above the band gap of 0.93 eV, of which a film 500 nm thick on a mirror, with no reflection at its front, absorbs 19.6 by direct transitions. With only the radiative loss of a perfect absorber with that gap, a film's efficiency would be 11.1%. With so indirect a gap a real film also absorbs with a phonon's help, as silicon does, and could be far more efficient.", "The onsets share the error of HSE06's gap. In our tests on 27 semiconductors to which it gave under 1 eV, HSE06 missed the measured gap by 0.2 eV on average.", "The remaining notes are on the crystal's structure and ground state.", "At its size, the gap in r²SCAN is typically 20 to 40% too narrow, by our tests, and can be under half the real one."]}, "run_times": {"this_property": ["HSE06 single point with band energies (14 atoms, 64 k-points, bands at 4 k-points): 29 s on 16 vCPUs (AMD EPYC).", "HSE06 single point (14 atoms, 64 k-points): 54 s on 16 vCPUs (AMD EPYC).", "r²SCAN single point with independent-particle optics, 2 runs (14 atoms, 140 k-points): 27 s (1 k-point for the optics, 40 empty bands) and 10 min (71 empty bands) on 4 vCPUs (AMD EPYC).", "Together these used 65 vCPU-minutes."]}}